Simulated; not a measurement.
{"formula": "PtSiSb", "space_group": "Pbca", "property": "point defect", "of": {"defect": "Sn on Sb's site"}, "method": {"name": "HSE06 supercell at one k-point, with the atoms held where r²SCAN left them after a search in PBEsol, and corrected for its size", "program": "VASP 6.6.1, with our DFT code for the band gap and the permittivities, and pydefect 0.10.1 for the correction", "known_error": "Only two deep acceptors' levels were checked, which were 0.06 and 0.13 eV deeper than measured."}, "notes": ["Charges from +1 to −1 were calculated, in a supercell of 96 atoms whose images lie 12.8 Å apart. There, at one mean-value k-point, away from Γ, VASP relaxed eight defect structures with PBEsol, and then, with r²SCAN, the best at each charge that the defect held. A relaxation stops, often at its first step in the second functional, once it is predicted to gain under 4 meV more in the first or 8 meV in the second, and that gain is counted. One that runs out of steps may have up to 50 meV left. The size correction (after Kumagai and Oba) uses a static permittivity of 27 to 30 by axis, from our DFT code's perturbation theory with r²SCAN. That functional gives this crystal a direct gap of only 0.39 eV, so the permittivity is a rough one, from a coarse k-mesh that avoids the points of high symmetry.", "This method can miss carriers that trap themselves on low-spin Co in its oxides, so it may miss one on Pt here, and a shallow level may in truth be deep.", "Only the nearest neighbours are listed, so longer bonds may be left out.", "A shallow level's depth isn't the hybrid's own, since the model takes its mass and permittivity from the study in r²SCAN."], "caution": "Some of these results are doubtful; see the notes after them.", "structure": {"cell": {"a": 6.358, "b": 6.375, "c": 11.552}, "sites": [["Pt", "8c", 0.0114, 0.1188, 0.1064], ["Si", "8c", 0.1449, 0.7344, 0.5739], ["Sb", "8c", 0.1161, 0.0066, 0.3271]], "relaxed_in": "r²SCAN", "starting_structure": "a measured one from the Crystallography Open Database"}, "values": {"host_band_gap_eV": 0.38, "stable_charges": [0, -1], "transition_levels": [{"charges": "0/-1", "above_valence_band_eV": 0.0, "below_conduction_band_eV": 0.38, "kind": "shallow acceptor"}]}, "ground_state": {"method": "r²SCAN", "program": "our DFT code", "energy_above_hull_meV_per_atom": 0, "magnetic_order": "none"}, "notes_on_the_results": {"notes": ["VASP then ran HSE06 on two of the defect's structures and on the perfect cell, with the atoms held. Those are the states that were stable in r²SCAN or might become so, and the hybrid hasn't tested any other charge. The valence-band top is the perfect cell's highest level, moved by r²SCAN's step from its k-point to the true top, and the gap of 0.4 eV is HSE06's by our DFT code. These values leave out spin–orbit coupling, which widens the ground state's gap by 0.02 eV.", "As the Fermi level rises through the gap, the defect's charge goes from 0 to −1. (0/−1) is shallow: no deeper state of its hole was found, and a hydrogen-like model with a calculated band mass of 0.22 free-electron masses binds it by under 0.01 eV. No positive state was found to be stable in the gap.", "Counting from the valence-band top, the study from r²SCAN's energies, in the same gap, has (0/−1) shallow, under 0.01 eV from the valence-band top by a hydrogen-like model.", "At a charge of −1, it has 1 Si at 2.60 Å and 3 Pt at 2.74 Å, where Sb had 1 Si at 2.61 Å and 3 Pt at 2.72 Å.", "In HSE06 some of the charge is in a band at a charge of 0, so that state is left out.", "These further numbers aren't settled. A state at a charge of 0 isn't counted, since some of the charge is in a band. If it is counted, then by HSE06's own states, at 0 and −1, (0/−1) lies 0.06 eV inside the valence band. The energy of so spread a hole depends on the cell. At its one k-point, the perfect crystal's highest filled level lies 0.22 eV below the valence-band top, and the hole gains up to 0.07 eV by exchange with itself.", "The remaining notes are on the crystal's structure and ground state.", "The ground state's band edges weren't searched for again with spin–orbit coupling, so its gap with that may be too wide.", "Without spin–orbit coupling, a narrow gap in r²SCAN of a compound of Sb, Te, Hg or Tl can be too wide as well as too narrow."]}, "run_times": {"this_property": ["Our DFT code, r²SCAN single point (24 atoms, 18 k-points): 10 s on 4 vCPUs (AMD EPYC).", "Our DFT code, HSE06 single point with band energies, 3 runs (24 atoms, 54 k-points): from 5.7 min (bands at 14 k-points) to 9.5 min (bands at 15 k-points) on 32 vCPUs (AMD EPYC), summing to 22 min.", "Our DFT code, r²SCAN single point with band energies (24 atoms, 75 k-points, bands at 4 k-points): 38 s on 4 vCPUs (AMD EPYC).", "Our DFT code, r²SCAN DFPT permittivity and Born charges with their ground state (24 atoms, 18 k-points): 25 min on 4 vCPUs (AMD EPYC).", "Our DFT code, r²SCAN DFPT Γ-point phonons with their ground state (24 atoms, 18 k-points): 31 min on 16 vCPUs (AMD EPYC).", "pydefect, finite-size charge corrections, 8 runs: 2 s each on 4 vCPUs, summing to 16 s.", "Its runs, timed or not, include those on the perfect crystal, and the semilocal search for the defect's structures."]}}